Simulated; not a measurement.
{"material": "amorphous SiO₂/largely crystalline HfO₂ with an oxide layer of 50% Dy and 50% Po", "family": "dipole layers between amorphous silica and largely crystalline hafnia", "design": {"dopant": "Dy", "codopant": "Po", "share": 50}, "added_cations_1e14_per_cm2": {"Dy": 3.63, "Po": 3.63}, "method": "Learned potentials made this structure. NEP89 quenched the two films, and PET-MAD relaxed them, and then, with every mass set to 25 u, melted the middle of the stack at 5000 K, held it at 3200 K for 4.5 ps, cooled it to 1400 K in 9 ps and then to 100 K, and relaxed it. r²SCAN in our DFT code at 500 eV (PAW, Γ point, dipole correction) then relaxed it for up to 12 steps, towards 0.12 eV/Å. Atoms tagged 0 stayed where the potentials put them, and those tagged 2 moved as one body. The undoped stacks' and crystalline oxides' values were calculated beforehand in our DFT code, with the same PAW files. A threshold shift is the vacuum step of a blank, which is the same stack with a layer of HfO₂, less this stack's. The learned potential is poor for open 4f shells, so it melted Y in place of Dy, and only the DFT relaxation tells the two apart. There Dy is trivalent, with its 4f electrons held in the core, so their levels are left out of the gap.", "check_against_measurements": "This method missed its check: for six elements, differences between mean shifts were 0.32 V off, where 0.25 was allowed and predicting no change gives 0.44. That supports a large change's direction, and not its size. The other quantities are unchecked. Measured with Dy alone, in other stacks: about −0.25 V from a 1 nm cap, of which an unknown share reached the interface (Van Elshocht et al., Journal of Vacuum Science and Technology B 27, 209, 2009). No measured shift was compared for Po.", "limits": "There is no silicon channel, gate metal or fixed charge, and the layer was put at the interface by hand. The potentials have no explicit long-range electrostatics. PET-MAD's energies favour large dipoles more than r²SCAN's do, so it probably exaggerates differences between layers. The slab's free faces can set its gap. The melt's height is fixed by an assumed volume for each oxide, which the added thickness mostly repeats.", "note": "This is one small glass. Its step scatters from glass to glass by 0.6 to 1.2 V, depending on the layer, so only the mean of many is a prediction. A state's shares are as our DFT code divides it among the atoms, and another division would give other shares.", "caution": "Some of these results are doubtful; see the notes after them.", "zero_of_the_shifts": "The blank only adds HfO₂ to HfO₂, which should shift nothing, yet its vacuum step lies 0.26 ± 0.05 V from that of the stack with no layer, for an unknown cause. So the zero of these shifts is unsure by about that much, and those from the blank were mostly more negative than the measured ones.", "threshold_shift_of_all_cells_V": {"mean": -0.681, "standard_error": 0.073, "cells": 126, "mean_from_the_stack_with_no_layer": -0.402}, "r2SCAN": {"vacuum_step_hafnia_less_silica_eV": -0.768, "slab_gap_eV": 3.677, "highest_filled_state_shares": {"O": 0.92, "Si": 0.0, "Hf": 0.04, "Dy": 0.01, "Po": 0.03}, "lowest_empty_state_shares": {"O": 0.48, "Si": 0.02, "Hf": 0.01, "Dy": 0.01, "Po": 0.48}, "threshold_shift_V": -0.858, "largest_force_left_eV_per_angstrom": 0.061, "dopants": {"Dy": {"effective_coordination_number": 5.32, "oxygen_bond_angstrom": 2.265, "share_of_its_oxygens_on_Si": 0.25, "share_of_its_oxygens_on_Hf": 0.65}, "Po": {"effective_coordination_number": 4.25, "oxygen_bond_angstrom": 2.128, "share_of_its_oxygens_on_Si": 0.47, "share_of_its_oxygens_on_Hf": 0.29}}, "Si_O_Si_bridges": 42, "oxygens_on_one_Si": 12, "O_O_bonds": 0}, "structure_from_the_learned_potentials": {"cell_angstrom": [10.5, 10.5, 30.0], "elements": "O Si O O O O O O O O O O O Si Si Si O O Si Si O O O O Si Si O Si Si O Si O Si O O O O Si O Si Si O O O Si O O O O O Si O O O O O O O Si O Si O Si O O Si Si Si Si O O O O Hf O O O Hf O O O Hf O O Hf O O Hf Hf O O Hf O O O O Hf O O O O Hf Hf O Hf O Hf Hf O Hf O O O Hf O O Hf O O Hf O O O Hf Hf O Hf O O O O Hf Hf O O Hf O O O O O Hf O O O Dy O O Po O O O Po O O Po O Dy O Po O Dy Dy O O O", "tags": "1001100011101111001100100000111001101100011111010110100111100001110011001211212221112211222111111221212222212112122211212211211122122112211122211111111111111111111111", "positions_angstrom": [[10.106, 8.927, 16.518], [8.002, 7.991, 6.35], [7.133, 3.147, 7.721], [7.956, 6.542, 9.812], [0.898, 6.615, 10.933], [8.863, 3.274, 5.813], [6.727, 7.056, 5.963], [1.797, 2.548, 8.8], [9.84, 8.108, 12.499], [8.017, 9.106, 14.71], [3.669, 7.836, 10.498], [3.029, 1.208, 6.886], [3.335, 10.058, 12.958], [8.739, 8.242, 15.931], [9.923, 5.56, 14.966], [4.778, 0.148, 12.382], [7.755, 9.486, 5.688], [6.931, 1.698, 5.464], [4.155, 6.5, 11.322], [6.413, 9.457, 14.774], [6.109, 5.636, 8.096], [7.339, 0.576, 7.824], [0.703, 4.312, 10.01], [2.779, 5.827, 8.702], [5.842, 5.8, 6.509], [6.678, 1.872, 8.591], [9.803, 2.257, 8.269], [6.895, 0.259, 6.266], [4.65, 8.946, 9.779], [1.911, 7.516, 13.185], [0.555, 7.018, 12.499], [10.271, 7.116, 8.481], [10.006, 3.238, 6.95], [6.195, 0.138, 15.94], [0.792, 10.089, 11.931], [5.298, 10.439, 6.268], [5.512, 5.872, 10.667], [8.464, 1.628, 11.258], [10.113, 4.796, 7.396], [2.876, 5.554, 7.102], [8.895, 7.682, 9.14], [7.333, 1.889, 10.092], [8.255, 2.47, 12.614], [5.043, 10.03, 10.899], [9.831, 9.435, 11.562], [0.576, 5.488, 16.103], [8.03, 8.326, 7.935], [3.039, 5.289, 11.198], [1.516, 6.285, 6.517], [9.225, 4.102, 14.747], [1.783, 0.129, 13.148], [4.183, 9.732, 8.434], [10.026, 2.096, 10.728], [0.881, 2.665, 6.301], [4.234, 6.1, 6.378], [9.477, 8.85, 10.086], [5.966, 10.119, 13.364], [1.358, 10.307, 14.678], [1.813, 5.529, 10.104], [3.01, 3.944, 6.908], [10.464, 6.344, 7.057], [6.355, 4.455, 5.694], [4.367, 0.51, 7.472], [10.428, 5.817, 13.407], [1.872, 1.751, 12.844], [6.366, 6.497, 9.449], [2.219, 2.569, 7.22], [7.271, 3.165, 6.108], [0.325, 2.79, 9.486], [5.894, 8.038, 9.296], [9.401, 7.14, 6.051], [5.075, 1.674, 8.374], [3.725, 10.07, 20.213], [9.193, 10.134, 24.108], [3.295, 2.191, 15.411], [3.875, 9.466, 17.242], [5.693, 8.67, 22.714], [9.283, 6.229, 20.331], [2.193, 0.893, 22.528], [2.194, 3.419, 22.716], [7.443, 0.927, 24.484], [7.398, 10.123, 17.817], [3.916, 5.526, 15.17], [0.574, 10.047, 20.51], [7.442, 7.552, 23.004], [3.941, 6.178, 24.476], [8.856, 9.787, 19.199], [3.934, 3.567, 19.306], [2.193, 10.136, 24.109], [3.944, 8.986, 24.536], [9.191, 0.888, 22.525], [5.529, 0.617, 20.426], [7.391, 1.697, 20.802], [8.885, 6.713, 15.415], [5.127, 6.75, 18.575], [7.401, 6.972, 20.844], [7.418, 3.055, 18.914], [3.943, 0.928, 24.479], [2.193, 8.668, 22.717], [1.089, 0.0, 18.058], [5.694, 6.144, 22.523], [2.114, 6.125, 20.347], [3.943, 2.303, 23.009], [9.193, 3.414, 22.72], [5.693, 4.887, 24.105], [7.44, 3.738, 24.534], [3.941, 7.554, 23.006], [0.209, 0.47, 16.256], [7.442, 8.986, 24.531], [4.123, 8.46, 18.872], [4.02, 2.077, 20.848], [0.444, 3.735, 24.534], [7.322, 3.455, 16.952], [5.694, 10.137, 24.108], [9.194, 8.665, 22.716], [0.44, 6.176, 24.484], [9.396, 0.756, 20.44], [4.01, 7.427, 20.878], [9.196, 6.137, 22.523], [2.15, 0.791, 20.178], [2.187, 6.142, 22.526], [3.944, 3.737, 24.534], [0.657, 2.587, 16.873], [0.331, 8.7, 18.889], [0.442, 7.548, 23.01], [5.563, 8.104, 15.032], [5.578, 6.094, 20.405], [2.865, 1.925, 18.627], [0.444, 8.985, 24.536], [7.442, 6.179, 24.476], [5.925, 1.481, 18.582], [2.192, 4.886, 24.107], [7.442, 2.3, 23.01], [0.431, 7.484, 20.884], [3.786, 4.943, 20.743], [0.443, 2.3, 23.008], [5.693, 3.42, 22.714], [10.005, 1.626, 14.52], [8.69, 4.528, 19.381], [0.537, 2.106, 20.761], [5.696, 0.894, 22.527], [9.193, 4.885, 24.108], [0.441, 0.925, 24.48], [9.137, 1.98, 18.905], [4.78, 1.732, 12.374], [4.238, 1.029, 16.937], [8.689, 0.75, 16.607], [7.59, 8.352, 17.087], [3.589, 7.499, 14.535], [8.682, 0.076, 11.703], [0.453, 5.0, 20.585], [4.54, 6.818, 12.855], [0.092, 3.024, 13.2], [2.237, 4.628, 18.784], [2.162, 7.705, 18.923], [2.068, 3.941, 16.234], [5.942, 4.19, 19.7], [0.218, 3.541, 19.011], [1.74, 3.964, 14.179], [5.823, 4.886, 16.226], [6.043, 9.51, 19.32], [3.838, 3.15, 13.571], [7.886, 2.267, 15.043], [5.867, 3.551, 14.702], [9.691, 7.111, 18.648], [4.573, 3.748, 17.343]]}, "structure_after_r2SCAN": {"cell_angstrom": [10.5, 10.5, 30.0], "elements": "O Si O O O O O O O O O O O Si Si Si O O Si Si O O O O Si Si O Si Si O Si O Si O O O O Si O Si Si O O O Si O O O O O Si O O O O O O O Si O Si O Si O O Si Si Si Si O O O O Hf O O O Hf O O O Hf O O Hf O O Hf Hf O O Hf O O O O Hf O O O O Hf Hf O Hf O Hf Hf O Hf O O O Hf O O Hf O O Hf O O O Hf Hf O Hf O O O O Hf Hf O O Hf O O O O O Hf O O O Dy O O Po O O O Po O O Po O Dy O Po O Dy Dy O O O", "tags": "1001100011101111001100100000111001101100011111010110100111100001110011001211212221112211222111111221212222212112122211212211211122122112211122211111111111111111111111", "positions_angstrom": [[10.122, 9.196, 16.165], [8.002, 7.991, 6.35], [7.133, 3.147, 7.721], [7.97, 6.536, 9.818], [0.954, 6.69, 10.883], [8.863, 3.274, 5.813], [6.727, 7.056, 5.963], [1.797, 2.548, 8.8], [9.892, 8.271, 12.429], [8.05, 9.362, 14.376], [3.694, 7.861, 10.483], [3.029, 1.208, 6.886], [3.344, 10.323, 12.673], [8.741, 8.503, 15.63], [9.847, 5.724, 14.828], [4.784, 0.403, 12.106], [7.755, 9.486, 5.688], [6.931, 1.698, 5.464], [4.178, 6.542, 11.329], [6.461, 9.755, 14.468], [6.109, 5.636, 8.096], [7.339, 0.576, 7.824], [0.734, 4.335, 10.021], [2.779, 5.827, 8.702], [5.842, 5.8, 6.509], [6.678, 1.872, 8.591], [9.803, 2.257, 8.269], [6.895, 0.259, 6.266], [4.686, 8.942, 9.741], [1.907, 7.671, 13.144], [0.59, 7.168, 12.428], [10.271, 7.116, 8.481], [10.006, 3.238, 6.95], [6.238, 0.451, 15.612], [0.81, 10.25, 11.689], [5.298, 10.439, 6.268], [5.521, 5.881, 10.675], [8.433, 1.71, 11.216], [10.113, 4.796, 7.396], [2.876, 5.554, 7.102], [8.895, 7.682, 9.14], [7.303, 1.92, 10.07], [8.158, 2.641, 12.473], [5.157, 10.064, 10.773], [9.845, 9.561, 11.461], [0.456, 5.539, 15.99], [8.03, 8.326, 7.935], [3.066, 5.298, 11.194], [1.516, 6.285, 6.517], [9.136, 4.29, 14.519], [1.796, 0.409, 12.851], [4.183, 9.732, 8.434], [9.991, 2.185, 10.709], [0.881, 2.665, 6.301], [4.234, 6.1, 6.378], [9.448, 8.907, 10.028], [5.995, 10.546, 13.132], [1.413, 10.59, 14.388], [1.838, 5.563, 10.096], [3.01, 3.944, 6.908], [10.464, 6.344, 7.057], [6.355, 4.455, 5.694], [4.367, 0.51, 7.472], [10.404, 5.977, 13.288], [1.811, 2.017, 12.488], [6.378, 6.485, 9.45], [2.219, 2.569, 7.22], [7.271, 3.165, 6.108], [0.333, 2.816, 9.473], [5.905, 8.015, 9.255], [9.401, 7.14, 6.051], [5.075, 1.674, 8.374], [3.674, 10.41, 19.682], [9.166, 10.481, 23.622], [3.353, 2.465, 14.956], [3.872, 9.695, 16.704], [5.666, 9.017, 22.229], [9.226, 6.547, 19.858], [2.166, 1.24, 22.042], [2.166, 3.766, 22.231], [7.416, 1.274, 23.998], [7.37, 10.434, 17.473], [3.784, 6.057, 15.3], [0.546, 10.383, 20.12], [7.415, 7.899, 22.519], [3.914, 6.525, 23.99], [8.854, 10.11, 18.801], [3.926, 3.887, 18.871], [2.166, 10.482, 23.624], [3.917, 9.333, 24.05], [9.164, 1.235, 22.039], [5.473, 0.914, 19.983], [7.362, 2.041, 20.324], [8.846, 6.938, 15.199], [5.104, 7.063, 18.097], [7.368, 7.315, 20.366], [7.38, 3.356, 18.496], [3.916, 1.275, 23.994], [2.166, 9.016, 22.232], [1.124, 0.309, 17.734], [5.666, 6.492, 22.037], [2.089, 6.425, 19.871], [3.916, 2.65, 22.523], [9.166, 3.76, 22.234], [5.666, 5.234, 23.619], [7.413, 4.085, 24.049], [3.914, 7.901, 22.521], [0.203, 0.763, 15.911], [7.415, 9.333, 24.046], [4.085, 8.758, 18.405], [3.988, 2.397, 20.363], [0.417, 4.082, 24.049], [7.237, 3.722, 16.525], [5.667, 10.484, 23.622], [9.167, 9.012, 22.231], [0.413, 6.523, 23.999], [9.4, 1.115, 19.982], [3.99, 7.768, 20.388], [9.169, 6.484, 22.038], [2.087, 1.121, 19.639], [2.16, 6.489, 22.04], [3.916, 4.084, 24.048], [0.713, 2.774, 16.465], [0.308, 8.994, 18.521], [0.415, 7.895, 22.524], [5.605, 8.411, 14.671], [5.558, 6.43, 19.932], [2.904, 2.249, 18.095], [0.416, 9.332, 24.05], [7.415, 6.526, 23.99], [5.937, 1.735, 18.137], [2.165, 5.233, 23.622], [7.415, 2.648, 22.524], [0.398, 7.818, 20.393], [3.764, 5.282, 20.29], [0.416, 2.647, 22.523], [5.666, 3.767, 22.228], [9.979, 1.83, 14.193], [8.632, 4.87, 18.889], [0.533, 2.468, 20.235], [5.668, 1.241, 22.042], [9.166, 5.232, 23.622], [0.414, 1.272, 23.994], [9.115, 2.324, 18.437], [4.708, 1.968, 11.897], [4.234, 1.307, 16.513], [8.69, 1.014, 16.257], [7.555, 8.665, 16.733], [3.585, 7.893, 14.432], [8.678, 0.171, 11.654], [0.414, 5.335, 20.087], [4.484, 6.852, 12.861], [0.044, 3.308, 12.983], [2.234, 4.916, 18.312], [2.141, 7.989, 18.439], [2.143, 4.141, 15.897], [5.916, 4.526, 19.24], [0.141, 3.928, 18.47], [1.733, 4.228, 13.848], [5.788, 5.19, 15.818], [5.999, 9.784, 18.926], [3.783, 3.424, 13.072], [7.807, 2.448, 14.735], [5.725, 3.955, 14.244], [9.631, 7.445, 18.192], [4.578, 4.007, 16.912]]}, "notes_on_the_results": {"known_limit": "Where our DFT code holds a lanthanide's 4f shell in the core, it uses pslibrary's PAW files with an added f projector. That projector was set by agreement with VASP, so a repeat in VASP isn't wholly independent. "}, "run_times": ["melt and quench of 2 cells with the learned potential PET-MAD, 64 runs (166 atoms): 2,064 to 7,037 s each on 4 vCPUs (AMD EPYC, Intel Xeon).", "r²SCAN relaxation in our DFT code, 128 runs (166 atoms): 518 to 2,985 s each on 16 vCPUs (AMD EPYC, Intel Xeon).", "HSE06 single point in our DFT code, 4 runs (166 atoms): 875 to 1,582 s each on 16 vCPUs (AMD EPYC, Intel Xeon)."]}